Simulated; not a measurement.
{"material": "amorphous SiO₂/largely crystalline HfO₂ with an oxide layer of 50% Eu and 50% Zr", "family": "dipole layers between amorphous silica and largely crystalline hafnia", "design": {"dopant": "Zr", "codopant": "Eu", "share": 50}, "added_cations_1e14_per_cm2": {"Eu": 3.63, "Zr": 3.63}, "method": "Learned potentials made this structure. NEP89 quenched the two films, and PET-MAD relaxed them, and then, with every mass set to 25 u, melted the middle of the stack at 5000 K, held it at 3200 K for 4.5 ps, cooled it to 1400 K in 9 ps and then to 100 K, and relaxed it. r²SCAN in VASP at 420 eV (PAW, Γ point, dipole correction) then relaxed it for up to 12 steps, towards 0.12 eV/Å. Atoms tagged 0 stayed where the potentials put them, and those tagged 2 moved as one body. A threshold shift is the vacuum step of a blank, which is the same stack with a layer of HfO₂, less this stack's. The learned potential is poor for open 4f shells, so it melted Y in place of Eu, and only the DFT relaxation tells the two apart. There Eu is trivalent, with its 4f electrons held in the core, so their levels are left out of the gap. Our DFT code has no PAW file of Eu, Gd or Yb with 4f in the core, so VASP calculated these cells. The undoped ones are our DFT code's.", "check_against_measurements": "This method missed its check: for six elements, differences between mean shifts were 0.32 V off, where 0.25 was allowed and predicting no change gives 0.44. That supports a large change's direction, and not its size. The other quantities are unchecked. No measured shift was compared for Eu. No measured shift was compared for Zr.", "limits": "There is no silicon channel, gate metal or fixed charge, and the layer was put at the interface by hand. The potentials have no explicit long-range electrostatics. PET-MAD's energies favour large dipoles more than r²SCAN's do, so it probably exaggerates differences between layers. The slab's free faces can set its gap. The melt's height is fixed by an assumed volume for each oxide, which the added thickness mostly repeats.", "note": "This is one small glass. Its step scatters from glass to glass by 0.6 to 1.2 V, depending on the layer, so only the mean of many is a prediction. A state's shares are of its weight inside VASP's PAW spheres, and another division would give other shares.", "zero_of_the_shifts": "The blank only adds HfO₂ to HfO₂, which should shift nothing, yet its vacuum step lies 0.26 ± 0.05 V from that of the stack with no layer, for an unknown cause. So the zero of these shifts is unsure by about that much, and those from the blank were mostly more negative than the measured ones.", "threshold_shift_of_all_cells_V": {"mean": -0.274, "standard_error": 0.07, "cells": 127, "mean_from_the_stack_with_no_layer": -0.013}, "r2SCAN": {"vacuum_step_hafnia_less_silica_eV": -1.94, "slab_gap_eV": 3.991, "highest_filled_state_shares": {"O": 0.92, "Si": 0.0, "Hf": 0.01, "Eu": 0.06, "Zr": 0.01}, "lowest_empty_state_shares": {"O": 0.14, "Si": 0.0, "Hf": 0.86, "Eu": 0.0, "Zr": 0.0}, "threshold_shift_V": 0.42, "largest_force_left_eV_per_angstrom": 0.992, "dopants": {"Eu": {"effective_coordination_number": 5.3, "oxygen_bond_angstrom": 2.323, "share_of_its_oxygens_on_Si": 0.26, "share_of_its_oxygens_on_Hf": 0.53}, "Zr": {"effective_coordination_number": 4.83, "oxygen_bond_angstrom": 2.053, "share_of_its_oxygens_on_Si": 0.19, "share_of_its_oxygens_on_Hf": 0.5}}, "Si_O_Si_bridges": 46, "oxygens_on_one_Si": 5, "O_O_bonds": 0}, "structure_from_the_learned_potentials": {"cell_angstrom": [10.5, 10.5, 29.0], "elements": "O Si O Si O O O Si O O Si Si O O Si Si O Si O Si O O O O O O Si O O Si Si O Si O O O O O O O O O Si O Si Si Si Si O O O O O O O O Si Si O O O O Si Si O O Si O O O O Si O O Hf O Hf O O O O O O O Hf Hf O Hf O O O O O O O O O O O Hf O Hf O O O Hf Hf O Hf O Hf O O O O Hf O O O O O Hf Hf Hf O Hf O Hf O O O O O Hf Hf O Hf Hf Hf O Hf O Hf O O O O O Eu Eu Eu O Zr O O Zr O O O Zr O O Eu O Zr O", "tags": "1001101011100111000101100011100111001000000110010111100010001011001111101211211111111112221221112222222121112221222121212221111122212112222111221111111111111111111111", "positions_angstrom": [[6.274, 1.555, 11.98], [8.084, 5.656, 6.477], [2.458, 1.23, 7.674], [1.693, 0.809, 11.901], [4.106, 6.077, 9.782], [4.621, 7.228, 5.382], [2.446, 3.136, 9.717], [8.967, 0.831, 7.062], [4.237, 7.05, 12.127], [5.906, 8.206, 10.459], [2.853, 3.44, 11.245], [7.81, 8.662, 6.679], [7.625, 8.585, 8.312], [8.676, 6.593, 10.818], [3.193, 6.35, 11.098], [6.621, 9.224, 9.424], [8.011, 5.58, 8.106], [2.859, 3.557, 5.644], [8.404, 7.239, 6.15], [8.555, 6.932, 12.421], [5.014, 1.647, 7.12], [9.04, 6.106, 13.718], [8.667, 1.913, 10.886], [6.356, 9.006, 6.047], [0.539, 3.223, 7.842], [4.599, 8.04, 7.846], [5.912, 2.836, 11.022], [9.356, 4.289, 9.995], [6.942, 7.157, 12.681], [5.016, 5.669, 5.796], [3.93, 6.607, 8.272], [7.403, 10.262, 10.347], [1.247, 7.396, 9.108], [2.549, 4.974, 11.687], [9.648, 1.973, 6.113], [4.716, 5.544, 7.374], [1.284, 0.698, 10.313], [10.43, 6.488, 8.83], [6.643, 5.344, 5.712], [5.637, 10.237, 8.635], [2.336, 6.854, 8.03], [2.965, 3.714, 7.256], [6.07, 1.26, 8.267], [7.089, 3.93, 11.285], [5.63, 7.915, 12.038], [10.417, 3.417, 6.323], [4.815, 8.59, 6.316], [9.686, 9.823, 12.355], [9.85, 0.458, 8.356], [9.813, 9.64, 10.741], [8.302, 0.064, 12.755], [2.025, 2.399, 12.181], [1.908, 7.226, 10.61], [3.967, 4.629, 5.049], [7.546, 1.38, 7.62], [0.984, 8.976, 8.921], [7.638, 0.825, 11.506], [3.644, 0.997, 6.531], [3.87, 9.921, 6.101], [9.304, 4.615, 6.092], [4.45, 3.321, 11.438], [1.226, 3.705, 5.341], [9.072, 5.767, 9.404], [8.717, 3.504, 11.278], [8.76, 9.914, 6.274], [3.258, 1.998, 5.285], [0.206, 10.247, 9.533], [5.481, 9.16, 13.051], [5.92, 2.309, 9.488], [9.503, 3.68, 12.642], [2.936, 10.434, 12.39], [2.073, 2.758, 8.208], [10.145, 7.622, 18.471], [3.181, 9.04, 22.129], [8.54, 3.47, 17.734], [8.313, 7.296, 20.142], [1.429, 7.925, 22.414], [1.419, 7.721, 20.246], [3.189, 8.068, 18.28], [3.658, 0.42, 17.864], [6.842, 10.207, 18.161], [9.876, 4.69, 18.804], [4.957, 10.429, 19.988], [1.52, 5.135, 20.228], [3.236, 1.214, 19.78], [3.069, 6.439, 19.719], [6.419, 7.662, 18.253], [10.18, 0.012, 23.517], [8.428, 4.11, 23.943], [4.927, 4.109, 23.951], [4.572, 6.21, 16.318], [8.431, 1.304, 23.892], [1.431, 9.364, 23.941], [4.865, 7.684, 20.273], [6.811, 2.234, 18.256], [2.198, 5.694, 17.964], [10.178, 9.04, 22.128], [8.428, 9.362, 23.943], [4.928, 6.552, 23.894], [3.18, 5.26, 23.519], [10.176, 1.262, 21.932], [3.181, 0.009, 23.52], [1.426, 6.554, 23.886], [8.49, 2.312, 20.269], [1.425, 1.305, 23.89], [10.167, 1.056, 19.795], [10.326, 6.26, 19.91], [9.608, 9.87, 15.021], [6.679, 0.01, 23.519], [3.182, 3.79, 22.128], [8.427, 2.674, 22.417], [4.359, 1.048, 15.034], [6.675, 3.791, 22.13], [3.181, 1.263, 21.937], [4.93, 9.361, 23.946], [1.305, 3.837, 18.498], [6.674, 6.514, 21.937], [1.246, 8.378, 16.507], [6.676, 9.041, 22.127], [1.363, 2.422, 20.251], [10.179, 6.512, 21.933], [8.428, 7.925, 22.417], [6.678, 5.259, 23.521], [1.244, 8.86, 18.419], [5.05, 2.447, 20.228], [8.346, 8.694, 18.423], [4.676, 5.207, 19.617], [4.91, 9.21, 18.361], [1.432, 4.112, 23.943], [3.18, 6.513, 21.936], [4.932, 1.304, 23.896], [8.424, 1.832, 16.222], [8.43, 6.551, 23.887], [5.254, 3.582, 18.499], [6.418, 6.361, 19.795], [10.18, 3.788, 22.128], [4.929, 7.923, 22.418], [1.431, 2.674, 22.416], [10.18, 5.26, 23.516], [1.538, 10.48, 19.647], [6.869, 0.951, 19.868], [7.006, 4.775, 18.61], [4.928, 2.673, 22.42], [6.678, 1.265, 21.936], [8.905, 4.506, 16.174], [1.609, 3.411, 16.474], [10.022, 10.126, 17.986], [8.536, 10.209, 20.035], [6.205, 7.422, 15.844], [10.26, 4.426, 14.534], [6.307, 1.057, 16.307], [4.99, 2.916, 16.636], [2.648, 6.816, 16.131], [10.274, 2.263, 18.13], [9.516, 8.264, 12.822], [3.894, 9.858, 14.054], [1.598, 0.799, 15.738], [5.369, 9.335, 16.276], [1.1, 6.074, 15.062], [3.075, 1.957, 16.437], [3.262, 8.183, 14.756], [8.282, 7.964, 16.523], [10.024, 7.772, 15.19], [3.176, 2.864, 18.504], [10.159, 0.702, 16.217], [0.429, 0.262, 12.789]]}, "structure_after_r2SCAN": {"cell_angstrom": [10.5, 10.5, 29.0], "elements": "O Si O Si O O O Si O O Si Si O O Si Si O Si O Si O O O O O O Si O O Si Si O Si O O O O O O O O O Si O Si Si Si Si O O O O O O O O Si Si O O O O Si Si O O Si O O O O Si O O Hf O Hf O O O O O O O Hf Hf O Hf O O O O O O O O O O O Hf O Hf O O O Hf Hf O Hf O Hf O O O O Hf O O O O O Hf Hf Hf O Hf O Hf O O O O O Hf Hf O Hf Hf Hf O Hf O Hf O O O O O Eu Eu Eu O Zr O O Zr O O O Zr O O Eu O Zr O", "tags": "1001101011100111000101100011100111001000000110010111100010001011001111101211211111111112221221112222222121112221222121212221111122212112222111221111111111111111111111", "positions_angstrom": [[6.277, 1.52, 11.904], [8.084, 5.656, 6.477], [2.458, 1.23, 7.674], [1.673, 0.824, 11.832], [4.03, 5.991, 9.748], [4.621, 7.228, 5.382], [2.509, 3.124, 9.703], [8.967, 0.831, 7.062], [4.192, 6.973, 12.041], [5.796, 8.029, 10.256], [2.968, 3.436, 11.204], [7.81, 8.662, 6.679], [7.625, 8.585, 8.312], [8.542, 6.604, 10.62], [3.122, 6.288, 11.055], [6.571, 9.151, 9.394], [8.011, 5.58, 8.106], [2.859, 3.557, 5.644], [8.404, 7.239, 6.15], [8.474, 6.87, 12.209], [5.014, 1.647, 7.12], [9.142, 5.876, 13.27], [8.532, 1.766, 10.569], [6.356, 9.006, 6.047], [0.539, 3.223, 7.842], [4.599, 8.04, 7.846], [5.981, 2.839, 10.983], [9.393, 4.256, 9.871], [6.833, 7.0, 12.538], [5.016, 5.669, 5.796], [3.93, 6.607, 8.272], [7.345, 9.962, 10.531], [1.236, 7.399, 9.092], [2.494, 4.92, 11.668], [9.648, 1.973, 6.113], [4.716, 5.544, 7.374], [1.257, 0.802, 10.246], [10.43, 6.488, 8.83], [6.643, 5.344, 5.712], [5.637, 10.237, 8.635], [2.336, 6.854, 8.03], [2.965, 3.714, 7.256], [6.07, 1.26, 8.267], [7.2, 3.873, 11.257], [5.565, 7.827, 11.84], [10.417, 3.417, 6.323], [4.815, 8.59, 6.316], [9.723, 9.891, 12.64], [9.85, 0.458, 8.356], [9.93, 9.742, 10.935], [8.301, 0.233, 12.851], [2.3, 2.32, 12.18], [1.854, 7.191, 10.609], [3.967, 4.629, 5.049], [7.546, 1.38, 7.62], [0.984, 8.976, 8.921], [7.627, 0.733, 11.454], [3.644, 0.997, 6.531], [3.87, 9.921, 6.101], [9.304, 4.615, 6.092], [4.568, 3.463, 11.396], [1.226, 3.705, 5.341], [9.075, 5.745, 9.337], [8.772, 3.328, 11.049], [8.76, 9.914, 6.274], [3.258, 1.998, 5.285], [0.185, 10.251, 9.577], [5.497, 9.154, 12.73], [5.902, 2.328, 9.453], [9.691, 3.287, 12.328], [2.753, 10.165, 12.196], [2.073, 2.758, 8.208], [10.309, 7.501, 17.627], [3.408, 8.914, 21.389], [8.804, 3.377, 17.168], [8.566, 7.203, 19.434], [1.655, 7.8, 21.675], [1.597, 7.621, 19.49], [3.436, 7.969, 17.626], [3.921, 0.396, 17.196], [7.073, 10.172, 17.449], [10.104, 4.528, 18.278], [5.198, 10.358, 19.297], [1.737, 5.039, 19.576], [3.494, 1.144, 19.055], [3.304, 6.337, 19.037], [6.632, 7.646, 17.659], [10.406, -0.113, 22.777], [8.654, 3.984, 23.204], [5.153, 3.984, 23.211], [4.809, 5.806, 15.93], [8.657, 1.178, 23.152], [1.658, 9.238, 23.201], [5.063, 7.556, 19.61], [7.059, 2.182, 17.476], [2.334, 5.536, 17.334], [10.405, 8.914, 21.388], [8.654, 9.236, 23.203], [5.155, 6.427, 23.154], [3.407, 5.134, 22.78], [10.402, 1.137, 21.193], [3.408, -0.117, 22.78], [1.652, 6.428, 23.146], [8.719, 2.212, 19.534], [1.651, 1.18, 23.15], [10.414, 0.896, 19.086], [10.531, 6.208, 19.172], [10.054, 9.672, 14.398], [6.906, -0.115, 22.78], [3.408, 3.664, 21.389], [8.654, 2.548, 21.678], [4.605, 1.016, 14.359], [6.902, 3.665, 21.39], [3.407, 1.137, 21.198], [5.156, 9.235, 23.207], [1.517, 3.701, 17.936], [6.9, 6.388, 21.198], [1.558, 8.166, 15.811], [6.903, 8.916, 21.388], [1.623, 2.308, 19.559], [10.405, 6.386, 21.193], [8.654, 7.8, 21.677], [6.904, 5.133, 22.782], [1.469, 8.736, 17.668], [5.314, 2.381, 19.466], [8.502, 8.634, 17.694], [4.9, 5.134, 18.897], [5.13, 9.172, 17.648], [1.658, 3.986, 23.203], [3.407, 6.387, 21.196], [5.159, 1.178, 23.156], [8.92, 1.836, 15.521], [8.657, 6.425, 23.147], [5.507, 3.573, 17.736], [6.635, 6.287, 19.102], [10.406, 3.662, 21.388], [5.155, 7.797, 21.678], [1.657, 2.548, 21.676], [10.406, 5.134, 22.776], [1.795, 10.389, 18.875], [7.085, 0.913, 19.105], [7.256, 4.699, 17.977], [5.154, 2.547, 21.68], [6.904, 1.139, 21.196], [9.247, 4.608, 15.788], [1.682, 3.067, 15.773], [10.32, 10.044, 17.191], [8.78, 10.132, 19.268], [6.149, 7.273, 15.062], [10.519, 4.134, 14.082], [6.647, 0.978, 15.43], [5.236, 2.854, 15.913], [2.922, 6.52, 15.536], [10.539, 2.149, 17.51], [9.246, 8.243, 12.691], [3.867, 9.761, 13.816], [2.101, 0.507, 15.026], [5.527, 9.365, 15.655], [1.389, 5.84, 14.434], [3.399, 1.898, 15.772], [3.819, 7.873, 14.44], [8.279, 8.097, 15.789], [10.167, 7.406, 14.787], [3.411, 2.829, 17.802], [10.631, 0.715, 15.49], [0.356, 0.669, 12.794]]}, "run_times": ["melt and quench of 2 cells with the learned potential PET-MAD, 64 runs (166 atoms): 3,130 to 5,239 s each on 4 vCPUs (AMD EPYC, Intel Xeon).", "r²SCAN relaxation in VASP, 128 runs (166 atoms): 823 to 12,157 s each on 16 vCPUs (AMD EPYC, Intel Xeon).", "HSE06 single point in VASP, 4 runs (166 atoms): 1,653 to 2,322 s each on 16 vCPUs (AMD EPYC, Intel Xeon)."]}